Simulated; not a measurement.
{"formula": "Pt2B", "space_group": "P6_3/mmc", "property": "relaxed structure and ground state", "method": {"name": "r²SCAN+rVV10", "program": "dft", "spin_orbit_shift_from": {"band gap": "r²SCAN+rVV10+SOC", "formation energy": "r²SCAN+rVV10+SOC"}, "in_general": "The crystal is relaxed with density functional theory in a plane-wave PAW code, using r²SCAN+rVV10, with spin. That is r²SCAN, a meta-GGA functional, with the nonlocal rVV10 term for dispersion forces. DFT starts from a learned potential's guess (PET-MAD or PET-OMat) where that lies near the starting structure, and from the starting structure too where the guess goes far. A few collinear magnetic orders are tried wherever a moment survives, and the relaxation keeps the starting symmetry unless such an order lowers it. All this is at 0 K, for perfectly ordered crystals, without zero-point energy, spin–orbit coupling or a Hubbard U."}, "values": {"volume_Å3_per_atom": 12.65, "density_g_per_cm3": 17.55, "formation_energy_eV_per_atom": -0.185, "cohesive_energy_eV_per_atom": 6.37, "band_gap_eV": 0.0, "formation_energy_with_spin_orbit_eV_per_atom": -0.161, "band_gap_with_spin_orbit_eV": 0.0, "magnetic_order": "none"}, "structure": {"cell": {"a": 2.915, "c": 10.312}, "sites": [["Pt", "4f", "1/3", "2/3", 0.6157], ["B", "2c", "1/3", "2/3", 0.25]], "relaxed_in": "r²SCAN+rVV10", "starting_structure": "a calculated one from the Materials Project", "before_relaxation": {"space_group": "P6_3/mmc", "cell": {"a": 2.928, "c": 10.357}, "sites": [["Pt", "4f", "1/3", "2/3", 0.6162], ["B", "2c", "1/3", "2/3", 0.25]]}}, "notes_on_the_results": {"notes": ["Relaxed Pt₂B: space group P6_3/mmc, 6 atoms in the primitive cell, 12.65 Å³ per atom, 17.55 g/cm³", "Neighbours: Pt has 3 B at 2.18 Å and 10 Pt (1 at 2.77 and 9 at 2.92 Å). B has 6 Pt at 2.18 Å [BPt₆ trigonal prism].", "Formation energy: −0.185 eV per atom, from fcc Pt (space group Fm-3m) and α-rhombohedral B (space group R-3m).", "Cohesive energy: 6.37 eV per atom, from free atoms. The elements' own are Pt 6.12, B 6.30. The calculated values leave out spin–orbit coupling, which lowers the cohesive energy of this crystal by 0.38 eV per atom, to 5.99. That estimate combines the change in its formation energy with those in the elements' own cohesive energies.", "Magnetism: no moments. No lower state came from starting with parallel spins.", "Band gap (r²SCAN+rVV10): none, so it is a metal. The density of states at the Fermi level, averaged over about 0.1 eV, is 0.61 per eV per atom.", "In r²SCAN+rVV10 it is a metal with spin–orbit coupling and without it. The coupling raises the density of states at the Fermi level by 0.01 per eV per atom, to 0.62.", "In r²SCAN+rVV10 the coupling raises the formation energy by 0.024 eV per atom, to −0.161."], "on_the_method": {"caveats": ["This is the hexagonal structure that was first published. A later study finds Pt₂B to be monoclinic."]}}, "run_times": {"this_calculation": ["r²SCAN+rVV10 single point, 5 runs (6 atoms): from 5 s (576 k-points, light settings) to 10 s (576 k-points, spin-polarised, light settings) on 4 vCPUs, summing to 36 s.", "r²SCAN+rVV10 relaxation (6 atoms, 676 k-points, 6 steps): 13 s on 4 vCPUs (AMD EPYC).", "r²SCAN+rVV10 relaxation (6 atoms, 1,445 k-points, 4 steps): 5 s on 16 vCPUs (AMD EPYC).", "r²SCAN+rVV10 single point with band energies (6 atoms, 784 k-points, bands at 226 k-points): 12 s on 4 vCPUs (AMD EPYC).", "r²SCAN+rVV10 single point with density of states (6 atoms, 300 k-points, 2,400-point k-mesh for the density of states): 6 s on 4 vCPUs (AMD EPYC).", "r²SCAN+rVV10+SOC single point with density of states (6 atoms, 300 k-points, 2,400-point k-mesh for the density of states): 13 s on 16 vCPUs (AMD EPYC).", "Together these used 9.3 vCPU-minutes."]}}